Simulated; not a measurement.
{"formula": "Tb2Mn12P7", "space_group": "P-6", "property": "magnetic moments under pressure", "method": {"name": "r²SCAN, from cells of slightly less and more volume with the shape and atoms relaxed, at 0 K", "program": "our DFT code", "known_error": "In our tests of r²SCAN on three strongly magnetic metals, the net moment's fall with pressure was within 12% of the measured one in two of them, but three times too small in YFe₂, and in 29 crystals whose d ln m/d ln V was 1 or more, another meta-GGA found no magnetic order in half, and typically differed by a factor of two in the rest; none of those tests used our PAW files with 4f in the core."}, "notes": ["r²SCAN can give V, Cr or Mn moments that are too large, or that the real metal lacks, and may then make it far too soft. In one test, on ten metals in which a third or more of the atoms were of those elements and had at least 1 μB, three bulk moduli were 24 to 43% below the measured ones, and the rest within 18%.", "The remaining notes are on the crystal's structure and ground state.", "Tb is calculated as trivalent, with its 4f electrons held in the core, so their moment and levels are left out. Its PAW file is pslibrary's, regenerated with an added f projector that was set by agreement with VASP.", "r²SCAN can give a metal moments that are too large, or that the real one lacks, and can choose the wrong order.", "r²SCAN's large moments on Mn made several metals' volumes over 5% too large in our tests."], "caution": "The crystal's structure or ground state is in some doubt; see the notes after the results.", "structure": {"cell": {"a": 9.655, "c": 3.683}, "sites": [["Tb", "1a", 0, 0, 0], ["Tb", "1d", "1/3", "2/3", 0.5], ["Mn", "3j", 0.0984, 0.3821, 0], ["Mn", "3j", 0.392, 0.2176, 0], ["Mn", "3k", 0.0509, 0.7643, 0.5], ["Mn", "3k", 0.5361, 0.1049, 0.5], ["P", "1e", "2/3", "1/3", 0], ["P", "3j", 0.0826, 0.621, 0], ["P", "3k", 0.2492, 0.0445, 0.5]], "relaxed_in": "r²SCAN", "starting_structure": "a calculated one from the Materials Project"}, "values": {"log_moment_slope_with_log_volume": 1.26, "hydrostatic_bulk_modulus_GPa": 89.0}, "ground_state": {"method": "r²SCAN", "program": "our DFT code", "energy_above_hull_meV_per_atom": 0, "magnetic_order_without_4f_moments": "antiferromagnetic"}, "notes_on_the_results": {"notes": ["With 2% less and more volume (steps of 0.02 in ln V), and the shape and atoms relaxed, in the same magnetic order, the pressure changes by +1.84 and −1.72 GPa, which is a bulk modulus of 89.0 GPa. Each 1% of volume changes a by 0.32% and c by 0.36%.", "The integral of the spin density's size, which is 2.00 μB per atom, changes by −2.61% when squeezed and by +2.42% when stretched, so d ln m/d ln V is 1.26.", "The remaining notes are on the crystal's structure and ground state.", "A non-collinear magnetic order, of which none was calculated, is likely to be lower.", "In its magnetic order, a distortion strains the crystal by up to 0.2% and shifts atoms by up to 0.04 Å, which is averaged out in the structure that is given."]}, "run_times": {"this_property": ["Our DFT code, r²SCAN relaxation in a fixed cell, 7 runs (42 atoms, 160 k-points, spin-polarised): from 4.2 min (3 steps) to 5.6 min (4 steps) on 16 vCPUs (AMD EPYC), summing to 35 min."]}}